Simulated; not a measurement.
{"formula": "CsK2ZnH5", "space_group": "I4/mcm", "property": "orbital make-up of the electronic states", "method": {"name": "r²SCAN, with Löwdin's projections of the states", "program": "our DFT code", "known_error": "In our tests on 61 crystals, our DFT code and VASP agreed within 0.05 eV on a centre and 1 point on a share nine times in ten, but another choice of orbitals often changes a share by 10 to 60% of itself, and typically moves a centre by 0.1 eV, or by 0.3 for an early metal's d and 0.7 for a metal's p."}, "notes": ["Our DFT code projects the states on free atoms' orbitals, made orthogonal by Löwdin's method, and our own script averages over energy, so counts and shares are approximate.", "A shell's centre is the mean energy of the middle 80% of its filled states, over all its element's atoms, and its marks are the means around their 10% and 90% points. Its count includes its share of the bonds, so a formally empty shell has one too.", "In our tests against measurement (in arXiv:1505.05245 and arXiv:2007.11150), r²SCAN put the d states of Zn and Cd 1.6 to 3.2 eV too high.", "The shares of the highest filled and the lowest empty state are means over any states that are degenerate with them. Those within 0.3 eV can differ, since a flatter band nearby can outweigh that state.", "The empty d shell of Cs isn't projected on, so the other atoms' shares take in part of that weight.", "These states are calculated without spin–orbit coupling, which would split Cs 5p.", "The remaining notes are on the crystal's structure and ground state.", "The gap in r²SCAN is typically 20 to 30% too narrow, by our tests."], "caution": "Some of these results are doubtful; see the notes after them.", "values": {"filled_shells": {"Cs 5p": {"electrons_per_atom": 6.0, "centre_eV": -7.93, "lower_mark_eV": -8.1, "upper_mark_eV": -7.4}, "K 3p": {"electrons_per_atom": 6.0, "centre_eV": -13.72, "lower_mark_eV": -13.8, "upper_mark_eV": -13.6}, "Zn 3d": {"electrons_per_atom": 10.0, "centre_eV": -5.8, "lower_mark_eV": -6.0, "upper_mark_eV": -5.0}, "H 1s": {"electrons_per_atom": 1.6, "centre_eV": -1.81, "lower_mark_eV": -5.4, "upper_mark_eV": -0.5}}, "shares_within_0.3_eV_of_the_valence_band_top_percent": {"H 1s": 84, "the rest": 16}, "shares_within_0.3_eV_of_the_conduction_band_bottom_percent": {"H 1s": 3, "the rest": 97}, "shares_of_the_highest_filled_state_percent": {"H 1s": 92, "the rest": 8}, "shares_of_the_lowest_empty_state_percent": {"H 1s": 1, "the rest": 99}}, "structure": {"cell": {"a": 7.695, "c": 11.66}, "sites": [["Cs", "4a", 0, 0, 0.25], ["K", "8h", 0.1782, 0.6782, 0], ["Zn", "4b", 0, 0.5, 0.25], ["H", "4c", 0, 0, 0], ["H", "16l", 0.1202, 0.6202, 0.3371]], "relaxed_in": "r²SCAN", "starting_structure": "a calculated one from the Alexandria database"}, "ground_state": {"method": "r²SCAN", "program": "our DFT code", "energy_above_hull_meV_per_atom": 14, "magnetic_order": "none"}, "notes_on_the_results": {"notes": ["Energies are from the valence-band top, and states are counted down to −12 eV, or −17 for Cs 5p, K 3p and Zn 3d. A shell may have gaps between its marks, so its centre is a mean and needn't be a level. Weight in a distant band can pull a mark far out, and the centre too.", "The highest energy at which Cs 5p holds most of the states is −7.79 eV, and the next band begins 1.75 eV above that. The highest energy at which K 3p holds most of the states is −13.54 eV, and the next band begins 5.40 eV above that.", "The rest of the states lies in shells that aren't named, such as most elements' outer s, or in no orbital, as between the atoms. At the conduction-band bottom it is so large that the named shells are a poor description. Most metals' empty p shells aren't projected on, so their neighbours' counts and shares take in part of that weight."]}, "run_times": {"this_property": ["Our DFT code, r²SCAN single point with density of states (18 atoms, 5×5×5 k-mesh, 10×10×10 k-mesh for the density of states): 24 s on 16 vCPUs (Intel Xeon)."]}}